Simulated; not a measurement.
{"formula": "AgAl2O(BO3)2", "space_group": "C2", "property": "electric field gradients and quadrupole couplings", "method": {"name": "r²SCAN", "program": "dft", "known_error": "In our tests on 74 crystals, none a known magnet or with a U, 83 quadrupole couplings lay typically 10% from the measured ones, but small ones can be far off, and in four salts with nearly degenerate d orbitals Fe's Mössbauer splittings were mostly 1.6 to 3 times too large."}, "notes": ["The gradients are for atoms at rest. Vzz is the tensor's principal value of largest size. A coupling is the size of eQVzz/h, for the isotope's tabulated quadrupole moment Q (Stone, IAEA, INDC(NDS)-0833, 2021). A site's number counts its element's sites in the structure's order.", "The gradients are those of the magnetic state, whose order, uneven filling of the orbitals or slight distortion can give a site a gradient or an asymmetry that the structure's symmetry forbids. Where it makes a site's atoms differ, the largest is given. An NQR line leaves out the hyperfine field of that order, which would split it.", "The remaining notes are on the crystal's structure and ground state.", "r²SCAN can choose the wrong magnetic order, or give one to a crystal that really has none."], "caution": "Some of these results are doubtful; see the notes after them.", "values": {"sites": {"Ag": {"Vzz_1e21_V_per_m2": -16.3, "asymmetry": 0.28}, "Al": {"Vzz_1e21_V_per_m2": -3.05, "asymmetry": 0.26, "Vzz_axis": "towards a neighbouring O", "isotope": "27Al", "quadrupole_coupling_size_MHz": 10.8, "highest_NQR_line_MHz": 3.2}, "B": {"Vzz_1e21_V_per_m2": 2.67, "asymmetry": 0.18, "isotope": "11B", "quadrupole_coupling_size_MHz": 2.62, "highest_NQR_line_MHz": 1.32}, "O1": {"Vzz_1e21_V_per_m2": 4.11, "asymmetry": 0.27, "isotope": "17O", "quadrupole_coupling_size_MHz": 2.54, "highest_NQR_line_MHz": 0.752}, "O2": {"Vzz_1e21_V_per_m2": -8.59, "asymmetry": 0.23, "isotope": "17O", "quadrupole_coupling_size_MHz": 5.32, "highest_NQR_line_MHz": 1.58}, "O3": {"Vzz_1e21_V_per_m2": 6.15, "asymmetry": 0.92, "isotope": "17O", "quadrupole_coupling_size_MHz": 3.81, "highest_NQR_line_MHz": 1.02}, "O4": {"Vzz_1e21_V_per_m2": -6.18, "asymmetry": 0.77, "isotope": "17O", "quadrupole_coupling_size_MHz": 3.83, "highest_NQR_line_MHz": 1.05}}}, "structure": {"cell": {"a": 8.294, "b": 4.771, "c": 8.281, "beta": 110.64}, "sites": [["Ag", "2a", 0, 0, 0], ["Al", "4c", 0.0872, 0.4629, 0.7163], ["B", "4c", 0.2166, 0.4628, 0.1941], ["O", "2b", 0, 0.4533, 0.5], ["O", "4c", 0.0621, 0.3411, 0.1863], ["O", "4c", 0.1502, 0.7986, 0.806], ["O", "4c", 0.2261, 0.7488, 0.1949]], "relaxed_in": "r²SCAN", "starting_structure": "a calculated one from the Open Quantum Materials Database"}, "ground_state": {"method": "r²SCAN", "program": "dft", "energy_above_hull_meV_per_atom": 108, "magnetic_order": "ferromagnetic", "kind_of_order_is_decided_in_this_method": false}, "notes_on_the_results": {"notes": ["By Löwdin's projections, Al's p orbital along the axis of Vzz holds 0.39 electrons, and the two across it 0.36 each on average. These counts move charge from anions to cations, so they compare only between sites with like neighbours, and to about 0.03 electron. In our tests an imbalance of under 0.2 electron followed the gradient poorly.", "Where the asymmetry is near 1, Vzz's sign and axis say little.", "The remaining notes are on the crystal's structure and ground state.", "The crystal's relaxation began in space group R32 with 12 atoms in the primitive cell, and didn't keep that symmetry.", "The magnetic order is undecided, since the lowest states are too close to rank with confidence.", "Without a U, the gap in r²SCAN of a compound with moments on an open d shell can be several times too narrow."]}, "run_times": {"this_property": ["r²SCAN single point with electric field gradients (12 atoms, 240 k-points, spin-polarised): 27 s on 16 vCPUs (AMD EPYC).", "r²SCAN single point (12 atoms, 240 k-points, spin-polarised): 31 s on 16 vCPUs (AMD EPYC).", "Together these used 15 vCPU-minutes."]}}